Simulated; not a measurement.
{"formula": "YVB4", "space_group": "Pbam", "property": "vacancy", "of": {"defect": "V vacancy", "charge": 0}, "method": {"name": "r²SCAN supercell, relaxed in a fixed cell", "program": "dft", "known_error": "In 25 pure metals the vacancy's energy was 0.3 eV from the measured one on average and up to 1.1 eV off; no alloy or metallic compound was checked, and of magnetic compounds only two oxides, whose O vacancies were 0.3 and 0.9 eV too high."}, "notes": ["It is in a supercell of 96 atoms that repeats every 9.1 Å.", "In the compound the chemical potential of V is at most its element's, and wherever it is lower, the vacancy costs less by as much."], "structure": {"cell": {"a": 6.005, "b": 11.621, "c": 3.439}, "sites": [["Y", "4g", 0.1239, 0.1515, 0], ["V", "4g", 0.1266, 0.4173, 0], ["B", "4h", 0.0233, 0.6918, 0.5], ["B", "4h", 0.1144, 0.5473, 0.5], ["B", "4h", 0.1364, 0.9675, 0.5], ["B", "4h", 0.2146, 0.8147, 0.5]], "relaxed_in": "r²SCAN", "starting_structure": "a calculated one from the Materials Project"}, "values": {"formation_energy_with_its_atom_put_in_its_element_eV": 4.33, "the_same_with_no_atom_moved_eV": 4.62, "element_as": "bcc V (space group Im-3m)", "change_of_net_moment_muB": 0.0}, "ground_state": {"method": "r²SCAN", "program": "dft", "energy_above_hull_meV_per_atom": 0, "magnetic_order": "none"}, "notes_on_the_results": {"notes": ["Relaxing moves the nearest atoms: 10 B by 0.04 Å outwards on average; 1 V by 0.10 Å inwards.", "A learned potential (PET-OMat) gave DFT its first guess, and found no other low minimum by pushing the atoms around this vacancy."]}, "run_times": {"this_property": ["The learned potential PET-OMat, relaxations of a supercell with a vacancy (95 atoms, 1 defect position): 28 s on 16 vCPUs (Intel Xeon).", "r²SCAN relaxation in a fixed cell, 2 runs (16 k-points): 35 s (95 atoms, 4 steps) and 39 s (96 atoms, 5 steps) on 16 vCPUs (AMD EPYC).", "r²SCAN single point, 5 runs: from 17 s (24 atoms, 600 k-points) to 2.8 min (95 atoms, 150 k-points) on 16 vCPUs (AMD EPYC), summing to 6.2 min.", "r²SCAN single point (24 atoms, 64 k-points): 15 s on 4 vCPUs (AMD EPYC).", "Together these used 2.1 vCPU-hours.", "Its runs, timed or not, include those on the perfect crystal, but not any shared ones behind its element's energy."]}}